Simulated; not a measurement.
{"formula": "OsB2", "space_group": "Pmmn", "property": "relaxed structure and ground state", "method": {"name": "HSEsol", "program": "dft", "in_general": "The crystal is relaxed with density functional theory in a plane-wave PAW code, using HSEsol, a hybrid of PBEsol with a quarter of exact exchange at short range, with spin. DFT starts from a learned potential's guess (PET-MAD or PET-OMat) where that lies near the starting structure, and from the starting structure too where the guess goes far. A few collinear magnetic orders are tried wherever a moment survives, and the relaxation keeps the starting symmetry unless such an order lowers it. All this is at 0 K, for perfectly ordered crystals, without zero-point energy, spin–orbit coupling, a Hubbard U or long-range dispersion forces. Here r²SCAN relaxes each crystal first and searches its magnetic orders. HSEsol then relaxes it again on a coarser k-mesh, and its energy is corrected to the usual mesh by the change that r²SCAN shows between the two. In HSE06, where we tested it, that leaves an error of about 2 meV per atom in an insulator, and up to 20 in a metal. Where both functionals give a crystal no moments and a gap of over 0.15 eV, and r²SCAN shows that the coarser mesh displaces its structure, that is corrected in the same way.", "caveats": ["HSEsol keeps HSE06's screening length, which HSE06's authors chose partly by its agreement with 13 solids' measured band gaps."]}, "notes": ["HSEsol began from r²SCAN's result, and ran on a coarser k-mesh. Its energy is corrected to the usual mesh by the change that r²SCAN shows between the two, which in a metal leaves it uncertain by 5 to 20 meV per atom."], "values": {"volume_Å3_per_atom": 8.93, "density_g_per_cm3": 13.14, "formation_energy_eV_per_atom": -0.285, "band_gap_eV": 0.0, "magnetic_order": "none"}, "structure": {"origin_choice": 2, "cell": {"a": 2.841, "b": 4.651, "c": 4.052}, "sites": [["Os", "2a", 0.25, 0.25, 0.1555], ["B", "4e", 0.25, 0.0552, 0.6393]], "relaxed_in": "HSEsol", "starting_structure": "a measured one from the Crystallography Open Database", "before_relaxation": {"space_group": "Pmmn", "origin_choice": 2, "cell": {"a": 2.872, "b": 4.684, "c": 4.076}, "sites": [["Os", "2a", 0.25, 0.25, 0.1535], ["B", "4e", 0.25, 0.058, 0.632]]}}, "measured": ["Measured at an unlisted temperature: a = 2.872 Å, b = 4.684 Å and c = 4.076 Å (Acta Chemica Scandinavica, 1963; COD 1510804). The relaxed volume is 2.4% smaller. In the measured cell, the relaxed fractional coordinates put every atom within 0.04 Å of its measured place."], "notes_on_the_results": {"notes": ["Relaxed OsB₂: space group Pmmn, 6 atoms in the primitive cell, 8.93 Å³ per atom, 13.14 g/cm³", "Neighbours: Os has 8 B (2 at 2.16, 4 at 2.17 and 2 at 2.28 Å) and 6 Os (2 at 2.84 and 4 at 3.00 Å). B has 3 B (1 at 1.81 and 2 at 1.89 Å) and 4 Os (1 at 2.16, 2 at 2.17 and 1 at 2.28 Å).", "Formation energy: −0.285 eV per atom, from hcp Os (space group P6_3/mmc) and α-rhombohedral B (space group R-3m).", "Magnetism: no moments. No lower state with moments came from a search in r²SCAN, or from a start with high spins in HSEsol.", "r²SCAN had relaxed the crystal to 9.15 Å³ per atom.", "Band gap (HSEsol): none, so it is a metal."]}, "run_times": {"this_calculation": ["r²SCAN single point, 7 runs (6 atoms): from 5 s (160 k-points, spin-polarised) to 10 s (1,584 k-points) on 4 vCPUs (AMD EPYC), summing to 51 s.", "r²SCAN relaxation (6 atoms, 672 k-points, 7 steps): 12 s on 4 vCPUs (AMD EPYC).", "r²SCAN relaxation (6 atoms, 1,584 k-points, 4 steps): 7 s on 16 vCPUs (AMD EPYC).", "HSEsol single point, 3 runs (6 atoms, 250 k-points): from 27 s to 45 s (spin-polarised) on 16 vCPUs, summing to 1.8 min.", "HSEsol relaxation (6 atoms, 250 k-points, 6 steps): 59 s on 16 vCPUs (AMD EPYC).", "Together these used 50 vCPU-minutes."]}}